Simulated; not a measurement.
{"molecule": "Zr(OMe)3", "what": "The cross section and rate for the ionisation of trimethoxozirconium by electrons, with its polarisability, in the gas", "formula": "C3H9O3Zr", "ligands": {"OMe": "methoxo"}, "about": "Each species is calculated as one molecule in vacuum, in its lowest form found. Molecules are chosen to fill series, and some have never been made.", "series": ["The ions of M(OMe)3, in the gas", "The ions of ZrX3, in the gas", "The ions of ZrCl₃₋ₙ(OMe)ₙ, in the gas", "The ions of Zr(OMe)ₙ, in the gas"], "method": {"structure": "The lowest form found of the neutral, a doublet, from starts that the learned potential OrbMol-v2 proposed. It was relaxed in ωB97X-D3(BJ), in PySCF.", "cross_section": "The binary-encounter-Bethe (BEB) model of Kim and Rudd (Phys. Rev. A 50, 3954), a formula with no fitted constant, on the binding and kinetic energies of Hartree–Fock orbitals from PySCF 2.15.1. Those are in def2-TZVP. The level with the largest share (100%) of the orbital that ωB97X-D3(BJ)'s ion lacks is moved to ωB97M-V's vertical ionisation energy, as is any that lies above that, and the others keep Hartree–Fock's energies, which are often too deep. The rates depend strongly on those levels, so they're rougher than the peak. It's the total over all the ions that a collision gives, but leaves out excitation followed by autoionisation. Orbitals of like energies are listed together. Atoms beyond Ne have that basis uncontracted, and SBKJC core potentials, after Huo and Kim (Chem. Phys. Lett. 319, 576). Ionisation from those cores is left out.", "on_G₀W₀'s_levels": "The same sum, on ωB97X-D3(BJ)'s orbitals in that basis, with their binding energies from PySCF's G₀W₀ (density-fitted, by analytic continuation), and with no level moved. Each estimates a band of the photoelectron spectrum, without spin–orbit coupling, though beyond about 20 eV a real band often breaks up into satellites. Levels that DFT puts deeper than 40 eV only keep DFT's energies, and are marked so. A level's make-up is Löwdin's, in the free atoms' orbitals. Each spin has levels of its own, which only roughly stand for the ion's multiplets.", "dipole_and_polarisability": "ωB97M-V without its VV10 term, in PySCF, with all electrons in x2c-TZVPPall and diffuse functions. The polarisability is the electronic part alone, from the dipole in small static fields."}, "checks_against_measurements": ["On 1 measured peak cross section of a transition metal's compound, BEB on Hartree–Fock's levels is off by 0.30 Å² (2.0%), but that is too few to judge. BEB on G₀W₀'s levels is off by 9.7%.", "The rates, and the cross sections away from the peak, aren't checked.", "On 23 measured first photoelectron bands of transition metals' compounds (mostly closed shells), G₀W₀ is off by a mean of 0.25 eV (2.6%) and at most 0.7 eV, which passes the limit of 5% that was set beforehand. Their deeper levels aren't checked.", "On 16 measured polarisabilities (of hydrides, halides, three metallocenes and OsO4), ωB97M-V is off by a mean of 0.31 Å³ (3.6%), which passes the limit of 6% that was set beforehand, as do its trends. It had no case like this one, so this counts as unchecked."], "vertical_ionisation_energy_eV": {"ωB97M-V": 6.08, "PBE0-D3(BJ)": 6.1, "r²SCAN-D4": 6.08, "B2GP-PLYP-D3(BJ)": 6.02, "CCSD(T)": 6.09}, "Hartree–Fock_orbitals_[binding_eV,kinetic_eV,electrons]": [[7.1, 27.2, 1, "moved to the ionisation energy"], [11.5, 52.4, 4], [12.0, 49.0, 8], [16.1, 47.3, 4], [16.5, 33.9, 8], [16.8, 41.0, 4], [16.9, 51.0, 2], [24.3, 43.9, 6], [34.6, 69.2, 4], [35.5, 71.0, 2], [39.7, 42.0, 1], [41.7, 42.0, 5], [68.2, 27.6, 2], [306.6, 436.1, 6], [558.5, 794.4, 6]], "BEB_cross_section_Å²": {"8 eV": 0.466, "10 eV": 0.894, "12 eV": 1.3, "15 eV": 2.89, "20 eV": 6.14, "30 eV": 11.4, "50 eV": 16.0, "70 eV": 17.4, "100 eV": 17.3, "200 eV": 14.2, "500 eV": 8.57, "1000 eV": 5.25}, "its_peak": {"eV": 82, "Å²": 17.5}, "BEB_rate_coefficient_for_Maxwellian_electrons_m³_per_s": {"kT = 2 eV": {"value": 1.2e-15, "with_the_methods'_highest_and_lowest_ionisation_energies": [1.1e-15, 1.2e-15]}, "kT = 3 eV": {"value": 5.5e-15, "with_the_methods'_highest_and_lowest_ionisation_energies": [5.4e-15, 5.6e-15]}, "kT = 5 eV": {"value": 2.6e-14, "with_the_methods'_highest_and_lowest_ionisation_energies": [2.6e-14, 2.6e-14]}, "kT = 10 eV": {"value": 1.2e-13, "with_the_methods'_highest_and_lowest_ionisation_energies": [1.2e-13, 1.2e-13]}}, "on_G₀W₀'s_levels": {"G₀W₀_levels_[binding_eV,kinetic_eV,electrons,make-up]": [[6.1, 26.4, 1, "63% Zr 4d, 35% Zr 5s"], [10.2, 55.7, 4, "75% O 2p"], [10.7, 51.3, 8, "62% O 2p"], [14.8, 46.4, 4, "40% O 2p, 35% C 2p"], [15.2, 32.7, 8, "48% C 2p, 24% H 1s"], [15.3, 42.1, 4, "39% O 2p, 34% C 2p"], [15.4, 52.5, 2, "55% O 2p, 23% C 2p"], [21.7, 45.9, 6, "35% C 2s, 32% H 1s"], [29.8, 70.7, 6, "61% O 2s"], [35.6, 41.6, 1, "99% Zr 4p"], [36.8, 41.0, 5, "91% Zr 4p"], [60.1, 27.7, 2, "97% Zr 4s", "DFT's"], [280.6, 435.6, 6, "99% C 1s", "DFT's"], [522.3, 793.8, 6, "100% O 1s", "DFT's"]], "BEB_cross_section_Å²": {"8 eV": 0.472, "10 eV": 0.906, "12 eV": 1.97, "15 eV": 3.87, "20 eV": 8.08, "30 eV": 13.9, "50 eV": 19.0, "70 eV": 20.3, "100 eV": 19.9, "200 eV": 16.2, "500 eV": 9.66, "1000 eV": 5.9}, "its_peak": {"eV": 78, "Å²": 20.3}, "BEB_rate_coefficient_for_Maxwellian_electrons_m³_per_s": {"kT = 2 eV": 1.4e-15, "kT = 3 eV": 6.9e-15, "kT = 5 eV": 3.3e-14, "kT = 10 eV": 1.5e-13}, "agreement": "Its first level, at 6.09 eV, is within 1% of ωB97M-V's vertical ionisation energy. Its peak is 16% above that on Hartree–Fock's levels, and its rate at kT = 3 eV is 27% above theirs."}, "in_ωB97M-V": {"dipole_moment_D": 0.01, "mean_polarisability_Å³": 16.3}, "atoms_in_ωB97X-D3(BJ)_Å": "Zr 0.000 0.000 0.000; C -3.138 -0.938 0.596; O -1.820 -0.556 0.333; H -3.535 -0.403 1.477; H -3.194 -2.023 0.796; H -3.788 -0.714 -0.268; C 1.475 -0.840 -2.863; O 0.868 -0.476 -1.659; H 1.594 0.040 -3.519; H 0.868 -1.591 -3.399; H 2.476 -1.271 -2.680; C 1.665 1.801 2.250; O 0.953 1.039 1.321; H 1.881 1.206 3.156; H 1.084 2.690 2.552; H 2.625 2.143 1.825", "run_times": ["ωB97X-D3(BJ) relaxations of a neutral species, with its vibrations, and its single points in four functionals and with spin–orbit coupling, and its ions at that structure, its Hartree–Fock orbitals and its dipole in small fields, in PySCF (16 atoms): 921 s on 8 vCPUs (AMD EPYC).", "ωB97X-D3(BJ) single points of a neutral and its cation, with the neutral's Hartree–Fock orbitals and G0W0 levels, in PySCF (16 atoms): 107 s on 8 vCPUs (AMD EPYC)."]}